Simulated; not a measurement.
{"material": "La₀.₅Y₀.₅ScO₃/Ba₀.₅Sr₀.₅Zr₀.₅Ge₀.₅O₃ on La₀.₅Y₀.₅ScO₃(001)", "family": "junctions of perovskite oxides", "design": {"substrate": "La0.5Y0.5ScO3", "face": "001", "first": "La0.5Y0.5ScO3", "second": "Ba0.5Sr0.5Zr0.5Ge0.5O3"}, "junction": "La₀.₅Y₀.₅ScO₃/Ba₀.₅Sr₀.₅Zr₀.₅Ge₀.₅O₃ on La₀.₅Y₀.₅ScO₃(001)", "structure": "perovskite", "substrate": "La₀.₅Y₀.₅ScO₃", "face": "(001)", "method": {"program": "dft", "version": "0.2.0 for most permittivities and relaxations of superlattices", "settings": "PAW at 520 eV. Each layer is relaxed in r²SCAN as a strained bulk crystal. Its band edges are those of a dielectric-dependent hybrid, which is PBE0 with its share of exact exchange set once to the inverse of the layer's electronic permittivity in r²SCAN. r²SCAN adds the shifts from a finer k-mesh and from spin–orbit coupling. The potentials at the atoms of an r²SCAN superlattice line up the two layers, whose middles are held while the interfaces relax, and the barriers are the mean of its two interfaces'."}, "check_against_measurements": {"summary": "The barrier for holes was compared with five measured junctions (Schafranek et al., 2011; Treske et al., 2015; Baniecki et al., 2017; Kim et al., 2019; Hoffmann et al., 2026), which are too few for a verdict. Two of the five are photoemission values that their authors think 0.3 and 0.4 eV too small, and two more junctions were left out since laboratories disagree. Its mean error was 0.58 eV in a value, more than the measured values' mean size of 0.34 eV, and 0.43 eV in a change between two junctions, which beats predicting no change (0.73 eV) only through one of the five. Two barriers calculated as 1.1 eV were measured as 0.16 and 0.30 eV, and one calculated as −0.54 eV as 0.15 eV. HSE06, which hadn't been chosen beforehand, did better on the same five, with 0.37 eV in a value and 0.16 eV in a change. The barrier for electrons did worse than predicting no change, with a mean error of 1.2 eV on six junctions, whose values were derived from valence offsets and gaps, or from tunnelling fits that their authors call underestimates (Kim et al., 2017 and 2019; Cho et al., 2021). Alloys and the gaps are unchecked.", "properties": {"barrier for holes": {"bar": "missed, with too few cases, an error in a change of 0.43 eV, against a bar of 0.35 and 0.73 for predicting no change, and an error in a value of 0.58 eV, against a bar of 0.17", "least_change_taken_as_resolved": "0.75 eV"}}, "failed": {"barrier for electrons": "an error in a change of 0.83 eV, against a bar of 0.13 and 0.27 for predicting no change"}}, "warnings": "An alloy is one small ordered cell, the interfaces are undoped, and the atoms don't vibrate. Whether a layer could be grown, or would relax its strain, separate or take another structure, is untested. Each bulk layer keeps a centre of inversion, so a ferroelectric is calculated unpolarised. The superlattice's free planes can polarise. In five junctions with a titanate, barring their moves in the plane changed the r²SCAN line-up by up to 0.05 eV. Relaxed in the DFT code's r²SCAN, eleven alloys' lattice constants lay from 0.1% below to 0.8% above the interpolated ones, so an alloy's strains can be out by that much. Two B cations in equal amounts are in rock-salt order, whose gap may be far from a random alloy's. The layers share an AO plane at one interface and a BO₂ plane at the other, and the barriers are the mean of the two. Those planes leave no charge even where the cations' valences differ, so any electron gas is left out.", "definitions": "The barrier for electrons is the second layer's conduction edge less the first's, and that for holes is the first's valence edge less the second's. Of the four methods, the last is the result, and the only one that the check against measurements speaks of. The substrate only sets the lattice in the plane. Strain is positive under tension, against a lattice that in an alloy is interpolated linearly between calculated ones.", "barriers_from_the_first_layer_into_the_second_eV": {"r²SCAN": {"electrons": -0.081, "holes": 0.201}, "HSE06": {"electrons": -0.367, "holes": 0.27}, "dielectric-dependent hybrid": {"electrons": -0.295, "holes": 0.341}, "that hybrid with spin–orbit coupling": {"electrons": -0.315, "holes": 0.354}}, "calculated_alignment": "staggered (type II)", "layers": [{"material": "La₀.₅Y₀.₅ScO₃", "is_an_ordered_model_of_an_alloy": true, "strains_along_the_cell_vectors_in_the_plane_percent": [0.0, 0.0], "principal_strains_in_the_plane_percent": [0.0, 0.0], "strain_along_the_growth_percent": 0.28, "mean_bonds_A": {"Sc–O": 2.104}, "mean_B_O_B_angles_degrees": {"in the plane": 145.0, "across the plane": 142.2}, "electronic_permittivity_r2scan": 4.5, "share_of_exact_exchange": 0.222, "orbitals_of_the_edges_r2scan": {"valence": {"O 2p": 0.952, "La 5p": 0.012, "La 5d": 0.012, "Y 4d": 0.015}, "conduction": {"O 2p": 0.038, "Sc 3d": 0.688, "La 5d": 0.098, "La 4f": 0.153, "Y 4d": 0.023}}, "gap_eV": {"r²SCAN": 4.562, "HSE06": 5.861, "dielectric-dependent hybrid": 6.325, "that hybrid with spin–orbit coupling": 6.313}, "structure_before_relaxing_A": {"symbols": ["O", "O", "O", "O", "O", "O", "O", "O", "O", "O", "O", "O", "Sc", "Sc", "Sc", "Sc", "La", "Y", "La", "Y"], "cell": [[5.653, 0.0, 0.0], [0.0, 5.653, 0.0], [0.0, 0.0, 7.995]], "positions": [[1.271925, 1.554575, -0.199864], [4.098425, 1.271925, 0.199864], [1.554575, 4.381075, -0.199864], [4.381075, 4.098425, 0.199864], [0.282666, 0.0, 1.99875], [2.543834, 2.8265, 1.99875], [1.271925, 1.554575, 4.197364], [4.098425, 1.271925, 3.797636], [1.554575, 4.381075, 4.197364], [4.381075, 4.098425, 3.797636], [-0.282666, 0.0, 5.99625], [3.109166, 2.8265, 5.99625], [0.0, 0.0, 0.0], [2.8265, 2.8265, 0.0], [0.0, 0.0, 3.9975], [2.8265, 2.8265, 3.9975], [2.8265, 0.0, 1.99875], [0.0, 2.8265, 1.99875], [2.8265, 0.0, 5.99625], [0.0, 2.8265, 5.99625]]}, "structure_after_relaxing_A": {"symbols": ["O", "O", "O", "O", "O", "O", "O", "O", "O", "O", "O", "O", "Sc", "Sc", "Sc", "Sc", "La", "Y", "La", "Y"], "cell": [[5.653, 0.0, 0.0], [0.0, 5.653, 0.0], [0.0, 0.0, 8.017185]], "positions": [[1.106468, 1.728675, 7.497198], [3.967529, 1.140489, 0.43482], [1.685471, 4.512511, 7.582365], [4.546532, 3.924325, 0.519987], [0.558162, 0.320063, 2.004296], [2.11517, 2.987919, 2.004296], [1.106468, 1.728675, 4.52858], [3.967529, 1.140489, 3.573772], [1.685471, 4.512511, 4.443413], [4.546532, 3.924325, 3.488605], [5.094838, -0.320063, 6.012889], [3.53783, 2.665081, 6.012889], [-0.0, -0.0, 0.0], [2.8265, 2.8265, 0.0], [-0.0, -0.0, 4.008592], [2.8265, 2.8265, 4.008592], [2.876827, -0.260937, 2.004296], [-0.089984, 2.540312, 2.004296], [2.776173, 0.260937, 6.012889], [0.089984, 3.112688, 6.012889]]}}, {"material": "Ba₀.₅Sr₀.₅Zr₀.₅Ge₀.₅O₃", "is_an_ordered_model_of_an_alloy": true, "strains_along_the_cell_vectors_in_the_plane_percent": [-0.3, -0.3], "principal_strains_in_the_plane_percent": [-0.3, -0.3], "strain_along_the_growth_percent": -0.1, "mean_bonds_A": {"Zr–O": 2.087, "Ge–O": 1.913}, "mean_B_O_B_angles_degrees": {"in the plane": 178.2, "across the plane": 180.0}, "electronic_permittivity_r2scan": 4.28, "share_of_exact_exchange": 0.234, "orbitals_of_the_edges_r2scan": {"valence": {"O 2p": 1.0}, "conduction": {"O 2s": 0.034, "O 2p": 0.149, "Zr 4d": 0.743, "Ge 4s": 0.071}}, "gap_eV": {"r²SCAN": 4.681, "HSE06": 5.765, "dielectric-dependent hybrid": 6.372, "that hybrid with spin–orbit coupling": 6.352}, "structure_before_relaxing_A": {"symbols": ["O", "O", "O", "O", "O", "O", "O", "O", "O", "O", "O", "O", "Zr", "Ge", "Ge", "Zr", "Ba", "Sr", "Ba", "Sr"], "cell": [[5.653, 0.0, 0.0], [0.0, 5.653, 0.0], [0.0, 0.0, 8.032459]], "positions": [[1.271925, 1.554575, -0.200826], [4.098425, 1.271925, 0.200826], [1.554575, 4.381075, -0.200826], [4.381075, 4.098425, 0.200826], [0.282629, 0.0, 2.008115], [2.543871, 2.8265, 2.008115], [1.271925, 1.554575, 4.217056], [4.098425, 1.271925, 3.815403], [1.554575, 4.381075, 4.217056], [4.381075, 4.098425, 3.815403], [-0.282629, 0.0, 6.024344], [3.109129, 2.8265, 6.024344], [0.0, 0.0, 0.0], [2.8265, 2.8265, 0.0], [0.0, 0.0, 4.016229], [2.8265, 2.8265, 4.016229], [2.8265, 0.0, 2.008115], [0.0, 2.8265, 2.008115], [2.8265, 0.0, 6.024344], [0.0, 2.8265, 6.024344]]}, "structure_after_relaxing_A": {"symbols": ["O", "O", "O", "O", "O", "O", "O", "O", "O", "O", "O", "O", "Zr", "Ge", "Ge", "Zr", "Ba", "Sr", "Ba", "Sr"], "cell": [[5.653, 0.0, 0.0], [0.0, 5.653, 0.0], [1.2e-05, 5.8e-05, 8.009687]], "positions": [[1.452982, 1.497226, 8.009399], [4.200054, 1.497203, 0.000284], [1.452958, 4.155854, 8.009403], [4.20003, 4.155832, 0.000288], [0.000257, 0.000145, 2.089347], [2.826048, 2.826513, 1.915482], [1.329316, 1.373572, 4.005165], [4.323646, 1.373508, 4.004628], [1.329366, 4.279549, 4.005059], [4.323696, 4.279485, 4.004522], [5.652755, -8.7e-05, 5.92034], [2.826964, 2.826545, 6.094205], [-0.0, 0.0, 0.0], [2.8265, 2.8265, 0.0], [6e-06, 2.9e-05, 4.004844], [2.826506, 2.826529, 4.004844], [2.826516, -2.3e-05, 2.002443], [5.1e-05, 2.826474, 2.00211], [2.826497, 8e-05, 6.007244], [-3.9e-05, 2.826583, 6.007577]]}}], "superlattice": {"thicknesses_A": {"Ba₀.₅Sr₀.₅Zr₀.₅Ge₀.₅O₃": 22.0, "La₀.₅Y₀.₅ScO₃": 26.1}, "atoms_held": [1, 3, 6, 8, 11, 14, 17, 20, 23, 26, 29, 31, 34, 36, 39, 42, 45, 48, 51, 53, 56, 59, 63, 66, 70, 73, 76, 79, 82, 85, 89, 92, 95, 98, 102, 105, 108, 111, 115, 118], "structure_before_relaxing_A": {"symbols": ["O", "O", "O", "O", "O", "O", "O", "O", "O", "O", "O", "O", "O", "O", "O", "O", "O", "O", "O", "O", "O", "O", "O", "O", "O", "O", "O", "O", "O", "O", "O", "O", "O", "Zr", "Zr", "Zr", "Ge", "Ge", "Ge", "Ge", "Ge", "Zr", "Zr", "Zr", "Ba", "Ba", "Ba", "Sr", "Sr", "Sr", "Ba", "Ba", "Sr", "Sr", "Sr", "O", "O", "O", "O", "O", "O", "O", "O", "O", "O", "O", "O", "O", "O", "O", "O", "O", "O", "O", "O", "O", "O", "O", "O", "O", "O", "O", "O", "O", "O", "O", "O", "O", "O", "O", "O", "O", "O", "O", "Sc", "Sc", "Sc", "Sc", "Sc", "Sc", "Sc", "Sc", "Sc", "Sc", "Sc", "Sc", "Sc", "La", "La", "La", "Y", "Y", "Y", "La", "La", "La", "La", "Y", "Y", "Y"], "cell": [[5.653, 0.0, 0.0], [0.0, 5.653, 0.0], [3.3e-05, 0.00016, 48.08249]], "positions": [[1.453003, 1.497328, 48.082202], [1.452982, 1.497226, 8.009399], [1.452994, 1.497284, 16.019086], [4.200066, 1.497261, 8.009971], [4.200078, 1.497319, 16.019658], [1.452979, 4.155956, 48.082206], [1.452958, 4.155854, 8.009403], [1.45297, 4.155912, 16.01909], [4.200042, 4.15589, 8.009975], [4.200054, 4.155948, 16.019662], [0.000257, 0.000145, 2.089347], [0.000269, 0.000203, 10.099034], [0.000281, 0.000261, 18.108721], [2.826048, 2.826513, 1.915482], [2.82606, 2.826571, 9.925169], [2.826072, 2.826629, 17.934856], [1.329316, 1.373572, 4.005165], [1.329328, 1.37363, 12.014852], [1.32934, 1.373688, 20.024539], [4.323646, 1.373508, 4.004628], [4.323658, 1.373566, 12.014315], [4.32367, 1.373624, 20.024002], [1.329366, 4.279549, 4.005059], [1.329378, 4.279607, 12.014746], [1.32939, 4.279665, 20.024433], [4.323696, 4.279485, 4.004522], [4.323708, 4.279543, 12.014209], [4.32372, 4.279601, 20.023896], [5.652755, 5.652913, 5.92034], [5.652767, 5.652971, 13.930027], [2.826964, 2.826545, 6.094205], [2.826976, 2.826603, 14.103892], [2.826988, 2.826661, 22.113579], [-0.0, 0.0, -0.0], [1.2e-05, 5.8e-05, 8.009687], [2.4e-05, 0.000116, 16.019374], [2.826512, 2.826558, 8.009687], [2.826524, 2.826616, 16.019374], [6e-06, 2.9e-05, 4.004844], [1.8e-05, 8.7e-05, 12.014531], [3e-05, 0.000145, 20.024218], [2.826506, 2.826529, 4.004844], [2.826518, 2.826587, 12.014531], [2.82653, 2.826645, 20.024218], [2.826516, 5.652977, 2.002443], [2.826528, 3.5e-05, 10.01213], [2.82654, 9.3e-05, 18.021817], [5.1e-05, 2.826474, 2.00211], [6.3e-05, 2.826532, 10.011797], [7.5e-05, 2.82659, 18.021484], [2.826497, 8e-05, 6.007244], [2.826509, 0.000138, 14.016931], [5.652961, 2.826583, 6.007577], [5.652973, 2.826641, 14.017264], [5.652985, 2.826699, 22.026951], [1.106501, 1.728834, 23.510949], [1.106501, 1.728834, 31.528134], [1.106501, 1.728834, 39.545319], [3.967562, 1.140649, 24.465756], [3.967562, 1.140648, 32.482941], [3.967562, 1.140648, 40.500126], [3.967529, 1.140489, 0.43482], [1.685504, 4.51267, 23.596116], [1.685504, 4.51267, 31.613301], [1.685504, 4.512671, 39.630486], [4.546565, 3.924485, 24.550923], [4.546565, 3.924485, 32.568108], [4.546565, 3.924485, 40.585293], [4.546532, 3.924325, 0.519987], [0.558195, 0.320222, 26.035232], [0.558195, 0.320222, 34.052417], [0.558195, 0.320222, 42.069602], [2.115203, 2.988079, 26.035232], [2.115203, 2.988079, 34.052417], [2.115203, 2.988079, 42.069602], [1.106501, 1.728834, 28.559516], [1.106501, 1.728834, 36.576701], [1.106501, 1.728834, 44.593886], [3.967562, 1.140648, 27.604708], [3.967562, 1.140648, 35.621893], [3.967562, 1.140648, 43.639078], [1.685504, 4.512671, 28.474349], [1.685504, 4.51267, 36.491534], [1.685504, 4.51267, 44.508719], [4.546565, 3.924485, 27.519541], [4.546565, 3.924485, 35.536726], [4.546565, 3.924485, 43.553911], [5.094871, 5.333096, 22.02664], [5.094871, 5.333096, 30.043825], [5.094871, 5.333096, 38.06101], [5.094871, 5.333096, 46.078195], [3.537863, 2.66524, 30.043825], [3.537863, 2.66524, 38.06101], [3.537863, 2.66524, 46.078195], [3.3e-05, 0.000159, 24.030936], [3.3e-05, 0.000159, 32.048121], [3.3e-05, 0.000159, 40.065306], [2.826533, 2.826659, 24.030936], [2.826533, 2.82666, 32.048121], [2.826533, 2.826659, 40.065306], [2.8265, 2.8265, 0.0], [3.3e-05, 0.000159, 28.039528], [3.3e-05, 0.000159, 36.056713], [3.3e-05, 0.000159, 44.073898], [2.826533, 2.826659, 28.039528], [2.826533, 2.826659, 36.056713], [2.826533, 2.826659, 44.073898], [2.87686, 5.392222, 26.035232], [2.87686, 5.392222, 34.052417], [2.87686, 5.392222, 42.069602], [5.563049, 2.540472, 26.035232], [5.563049, 2.540472, 34.052417], [5.563049, 2.540472, 42.069602], [2.776206, 0.261096, 22.02664], [2.776206, 0.261096, 30.043825], [2.776206, 0.261096, 38.06101], [2.776206, 0.261096, 46.078195], [0.090017, 3.112848, 30.043825], [0.090017, 3.112848, 38.06101], [0.090017, 3.112848, 46.078195]]}, "structure_after_relaxing_A": {"symbols": ["O", "O", "O", "O", "O", "O", "O", "O", "O", "O", "O", "O", "O", "O", "O", "O", "O", "O", "O", "O", "O", "O", "O", "O", "O", "O", "O", "O", "O", "O", "O", "O", "O", "Zr", "Zr", "Zr", "Ge", "Ge", "Ge", "Ge", "Ge", "Zr", "Zr", "Zr", "Ba", "Ba", "Ba", "Sr", "Sr", "Sr", "Ba", "Ba", "Sr", "Sr", "Sr", "O", "O", "O", "O", "O", "O", "O", "O", "O", "O", "O", "O", "O", "O", "O", "O", "O", "O", "O", "O", "O", "O", "O", "O", "O", "O", "O", "O", "O", "O", "O", "O", "O", "O", "O", "O", "O", "O", "O", "Sc", "Sc", "Sc", "Sc", "Sc", "Sc", "Sc", "Sc", "Sc", "Sc", "Sc", "Sc", "Sc", "La", "La", "La", "Y", "Y", "Y", "La", "La", "La", "La", "Y", "Y", "Y"], "cell": [[5.653, 0.0, 0.0], [0.0, 5.653, 0.0], [3.3e-05, 0.00016, 48.08249]], "positions": [[1.150023, 1.677685, 47.566237], [1.452982, 1.497226, 8.009399], [1.43386, 1.497253, 15.971453], [4.200066, 1.497261, 8.009971], [4.186826, 1.505386, 16.056545], [1.680822, 4.480459, 47.611719], [1.452958, 4.155854, 8.009403], [1.42836, 4.15697, 15.973045], [4.200042, 4.15589, 8.009975], [4.180673, 4.160999, 16.05906], [0.120055, 0.056132, 2.087158], [0.000269, 0.000203, 10.099034], [0.113442, 0.014407, 18.120741], [2.623851, 2.813514, 1.988321], [2.82606, 2.826571, 9.925169], [2.687201, 2.831543, 17.917028], [1.342705, 1.345872, 4.105677], [1.329328, 1.37363, 12.014852], [1.330544, 1.37884, 20.219336], [4.335518, 1.374203, 3.988292], [4.323658, 1.373566, 12.014315], [4.293885, 1.360729, 19.876132], [1.303255, 4.25666, 4.082207], [1.329378, 4.279607, 12.014746], [1.389252, 4.366858, 20.220881], [4.318155, 4.28327, 3.961086], [4.323708, 4.279543, 12.014209], [4.338032, 4.274324, 19.865305], [5.610255, 5.639321, 5.934284], [5.652767, 5.652971, 13.930027], [2.851634, 2.82859, 6.119291], [2.826976, 2.826603, 14.103892], [3.150998, 2.730886, 22.011535], [-0.026039, 0.013967, -0.028873], [1.2e-05, 5.8e-05, 8.009687], [-0.000865, 0.001745, 16.022056], [2.826512, 2.826558, 8.009687], [2.798393, 2.830092, 16.013739], [0.012194, -0.004681, 4.025333], [1.8e-05, 8.7e-05, 12.014531], [-0.033351, 0.01977, 20.05526], [2.812727, 2.811812, 4.02925], [2.826518, 2.826587, 12.014531], [2.850508, 2.869048, 20.011236], [2.839002, 5.611745, 2.059408], [2.826528, 3.5e-05, 10.01213], [2.819288, 0.015689, 18.012022], [0.02692, 2.802971, 2.141668], [6.3e-05, 2.826532, 10.011797], [-0.019379, 2.822697, 17.984041], [2.827576, -0.007337, 6.027449], [2.826509, 0.000138, 14.016931], [5.649353, 2.826222, 6.041353], [5.652973, 2.826641, 14.017264], [5.657733, 2.920354, 22.021318], [1.190796, 1.635171, 23.690223], [1.106501, 1.728834, 31.528134], [1.108625, 1.729525, 39.530183], [3.993261, 1.110121, 24.353249], [3.967562, 1.140648, 32.482941], [3.975872, 1.150583, 40.482195], [3.911304, 1.047979, 0.043107], [1.801168, 4.576032, 23.694448], [1.685504, 4.51267, 31.613301], [1.684262, 4.514116, 39.617565], [4.580936, 3.891512, 24.501946], [4.546565, 3.924485, 32.568108], [4.545599, 3.93071, 40.556107], [4.67821, 3.842113, 0.161472], [0.542143, 0.285599, 26.051074], [0.558195, 0.320222, 34.052417], [0.567394, 0.332254, 42.031424], [2.127041, 2.992113, 26.063368], [2.115203, 2.988079, 34.052417], [2.105061, 2.985922, 42.0264], [1.117768, 1.718231, 28.560677], [1.106501, 1.728834, 36.576701], [1.105069, 1.729325, 44.569002], [3.976951, 1.144916, 27.582301], [3.967562, 1.140648, 35.621893], [3.968163, 1.140614, 43.600492], [1.6819, 4.500094, 28.493819], [1.685504, 4.51267, 36.491534], [1.690346, 4.522225, 44.427297], [4.551124, 3.920593, 27.502748], [4.546565, 3.924485, 35.536726], [4.540486, 3.937059, 43.502527], [5.289224, 5.604102, 21.922471], [5.089757, 5.329331, 30.046085], [5.094871, 5.333096, 38.06101], [5.16156, 5.355732, 46.011903], [3.548274, 2.661182, 30.046106], [3.537863, 2.66524, 38.06101], [3.513484, 2.704795, 45.971658], [0.054802, -0.035965, 24.041852], [3.3e-05, 0.000159, 32.048121], [0.001292, 0.004446, 40.043377], [2.792471, 2.797596, 24.086241], [2.826533, 2.82666, 32.048121], [2.825283, 2.828114, 40.044432], [2.917447, 2.858442, -0.091648], [0.000984, -0.008778, 28.04317], [3.3e-05, 0.000159, 36.056713], [0.01534, 0.001771, 44.003657], [2.843478, 2.830322, 28.049525], [2.826533, 2.826659, 36.056713], [2.810721, 2.832131, 44.013143], [2.889348, 5.400668, 26.007234], [2.87686, 5.392222, 34.052417], [2.879935, 5.391415, 42.033508], [5.588963, 2.521353, 26.022822], [5.563049, 2.540472, 34.052417], [5.555853, 2.546087, 42.031225], [2.805729, 0.177226, 22.064202], [2.774369, 0.260564, 30.044142], [2.776206, 0.261096, 38.06101], [2.794329, 0.268925, 45.992068], [0.102227, 3.111857, 30.040188], [0.090017, 3.112848, 38.06101], [0.064775, 3.110392, 46.067102]]}}, "run_times": ["r²SCAN relaxation of a strained layer in the DFT code, 4 runs (20 atoms): 39 to 99 s each on 16 vCPUs (AMD EPYC, Intel Xeon).", "r²SCAN bands and permittivity of a strained layer in the DFT code, 2 runs (20 atoms): 88 to 164 s each on 16 vCPUs (AMD EPYC, Intel Xeon).", "r²SCAN, HSE06, dielectric-dependent hybrid and spin–orbit levels of a strained layer in the DFT code, 2 runs (20 atoms): 155 to 362 s each on 16 vCPUs (AMD EPYC, Intel Xeon).", "r²SCAN relaxation of the superlattice (120 atoms): 369 s on 16 vCPUs (Intel Xeon)."]}